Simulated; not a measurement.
{"formula": "Y2Pd4SnGe3", "space_group": "P-4m2", "property": "optical response and colour of a metal", "method": {"name": "r²SCAN", "program": "dft", "known_error": "In our tests on 21 metals, its reflectance near 633 nm missed the measured one by 4 percentage points in the median, but by 19 to 28 in copper, TiN and AuAl₂, and in an earlier test by 38 in VN."}, "notes": ["The spectrum is that of independent particles, without local fields or spin–orbit coupling. The free electrons' damping isn't calculated, but taken as 0.1 eV. The transitions between bands are smeared by 0.1 eV, and their lifetimes, which would smooth peaks and dips, are left out.", "A reflectance is a flat surface's at normal incidence, and the colour is that of its mirror reflection in daylight. They and ε are means over polarisations. The film is free-standing and has that mean ε, and the sunlight is AM1.5G. The sphere is far smaller than the wavelength, and a value for a range is a mean over photon energy.", "The lowest plasmon is taken as the first energy at which ε₁ rises through zero with an ε₂ under 2, or under 5 if that zero is sharp. The strongest peak of energy loss can lie far higher. Over 8 eV ε₁ often grazes zero, so the plasmon can be many eV wide, and another zero could have counted. Its energy hasn't been tested against measurement."], "values": {"unscreened_plasma_energy_of_free_electrons_eV": 5.09, "least_unscreened_plasma_energy_over_polarisations_eV": 4.71, "polarisation_of_plasmon_and_onset": "across c", "lowest_plasmon_eV": 14.42, "interband_onset_eV": null, "reflectance_percent": {"450 nm": 42, "550 nm": 45, "633 nm": 61, "650 nm": 63}, "permittivity_at_633_nm": {"ε1": -7.1, "ε2": 11}, "interband_ε2": {"0.5 eV": 44, "0.75 eV": 25, "1 eV": 24, "1.25 eV": 21, "1.5 eV": 23, "2 eV": 9.6, "3 eV": 8.9, "5 eV": 7.3}, "plasmonic_quality_−ε1/ε2_at_633_nm": 0.67, "colour_CIELAB": {"L*": 75, "a*": 6, "b*": 6, "C*": 9}, "sunlight_absorbed_by_an_opaque_piece_percent": 40, "daylight_through_a_10_nm_film_percent": 39, "width_of_hyperbolic_range_eV": 0.0, "absorption_of_a_small_sphere_in_water_um2_per_um3": {"400 to 700 nm": 23, "700 to 1350 nm": 5.8}, "mean_interband_ε2_from_800_to_2500_nm": 25}, "structure": {"cell": {"a": 4.183, "c": 10.882}, "sites": [["Y", "2g", 0, 0.5, 0.2333], ["Pd", "1a", 0, 0, 0], ["Pd", "1b", 0.5, 0.5, 0], ["Pd", "2g", 0, 0.5, 0.6486], ["Sn", "1c", 0.5, 0.5, 0.5], ["Ge", "1d", 0, 0, 0.5], ["Ge", "2g", 0, 0.5, 0.8707]], "relaxed_in": "r²SCAN", "starting_structure": "a calculated one from the Alexandria database"}, "ground_state": {"method": "r²SCAN", "program": "dft", "energy_above_hull_meV_per_atom": 52, "magnetic_order": "none"}, "notes_on_the_results": {"notes": ["The free electrons' plasma energy is 5.09 eV (5.3 across c and 4.7 along c). The plasmon is given for light polarised across c, where the crystal conducts best. That polarisation's ε₁ first rises through zero at 3.02 eV, but with an ε₂ of 8.9 that is too damped to count as a plasmon. The lowest zero that is sharp, or has little loss, is the plasmon at 14.42 eV.", "For light polarised across c, the ε₂ of the transitions between bands is already over 1 at 0.3 eV, the lowest energy that is looked at, so no onset is given. A clear window, in which it stays under 1 just above the plasmon, is looked for only where the plasmon lies under 5 eV.", "The absorption of a small sphere of it in water has no strong, clear peak between 0.5 and 5 eV, but rises to 60 μm² per μm³ by 5 eV. The sphere's plasmon needs ε₁ near −3.5 and a small ε₂.", "From 4.48 eV to 5.44 eV, ε₁ is negative for one polarisation and positive for another, and that is the widest of several such stretches. But to count as hyperbolic it has to be larger in size than ε₂ in both, and no such range is 0.05 eV wide. Within that stretch it comes nearest at 5.12 eV, where ε is 0.86 + 7.1i across c and −2.1 + 7.8i along c."]}, "run_times": {"this_property": ["r²SCAN single point with independent-particle optics (10 atoms, 324 k-points, 162-point k-mesh for the optics, 164 bands, k·p interpolation between the k-points): 2.2 min on 4 vCPUs (AMD EPYC)."]}}